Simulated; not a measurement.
{"formula": "PuHIBr", "space_group": "R3m", "property": "Bader charges", "method": {"name": "r²SCAN+rVV10, with Bader's analysis of the density", "program": "our DFT code", "known_error": "In our tests on over 100 crystals, our DFT code's and VASP's mean charges of an element differed by 0.01 e in the median, and by about 0.3 e at most, in perchlorates, where our DFT code's match a calculation with all the electrons."}, "notes": ["A Bader charge is not an oxidation state: in a salt it's usually smaller, and in an alloy it also counts how the atoms share the space.", "Our own script averages the atoms' charges, and gives any maximum of the density on a bond between two like atoms of a non-metal or metalloid to those atoms.", "The values leave out spin–orbit coupling.", "The remaining notes are on the crystal's structure and ground state.", "A partly filled 5f shell has several states in r²SCAN, and a calculation can end in one that is up to 0.1 eV per atom above the lowest, with another gap and another ranking of the magnetic orders.", "r²SCAN puts the filled 5f levels of plutonium too high and the empty ones too low, so the real gap may be much wider than r²SCAN's, as it was by 1.5 to 2 eV in our tests of three dioxides. Spin–orbit coupling, which is left out, splits the 5f bands of plutonium, and may change the band gap markedly.", "r²SCAN+rVV10 can choose the wrong magnetic order, or give one to a crystal that really has none."], "caution": "The crystal's structure or ground state is in some doubt; see the notes after the results.", "structure": {"cell": {"a": 4.004, "c": 22.112}, "sites": [["Pu", "3a", 0, 0, 0], ["H", "3a", 0, 0, 0.3315], ["I", "3a", 0, 0, 0.5681], ["Br", "3a", 0, 0, 0.7527]], "relaxed_in": "r²SCAN+rVV10", "starting_structure": "a calculated one from the Alexandria database"}, "values": {"mean_charges_e": {"Pu": 1.77, "H": -0.58, "I": -0.55, "Br": -0.64}, "mean_basin_volumes_Å3": {"Pu": 19.9, "H": 7.5, "I": 40.6, "Br": 34.3}}, "ground_state": {"method": "r²SCAN+rVV10", "program": "our DFT code", "energy_above_hull_meV_per_atom": 3, "magnetic_order": "antiferromagnetic"}, "notes_on_the_results": {"notes": ["The remaining notes are on the crystal's structure and ground state.", "The ground state's moments on plutonium are the spins alone, without the orbital moments that spin–orbit coupling brings. The real moments on plutonium, and their order, may be quite different, or they may vanish.", "In its magnetic order, a distortion strains the crystal by up to 0.2% and shifts atoms by up to 0.01 Å, which is averaged out in the structure that is given."]}, "run_times": {"this_property": ["Our DFT code, r²SCAN+rVV10 single point with Bader charges (8 atoms, 256 k-points, spin-polarised): 2.2 min on 16 vCPUs (Intel Xeon)."]}}